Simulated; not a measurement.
{"formula": "Ca2Rh4GeP3", "space_group": "P-4m2", "property": "Bader charges", "method": {"name": "r²SCAN, with Bader's analysis of the density", "program": "our DFT code", "known_error": "In our tests on over 100 crystals, our DFT code's and VASP's mean charges of an element differed by 0.01 e in the median, and by about 0.3 e at most, in perchlorates, where our DFT code's match a calculation with all the electrons."}, "notes": ["Sites are numbered by element in the order of the structure's list, and are given only where an element's atoms differ by 0.05 e or more.", "A Bader charge is not an oxidation state: in a salt it's usually smaller, and in an alloy it also counts how the atoms share the space.", "Our own script averages the atoms' charges, and gives any maximum of the density on a bond between two like atoms of a non-metal or metalloid to those atoms.", "Electrons between the atoms, as in an electride, count as an atom's unless the density has a maximum there."], "structure": {"cell": {"a": 4.07, "c": 9.856}, "sites": [["Ca", "2g", 0, 0.5, 0.2527], ["Rh", "1a", 0, 0, 0], ["Rh", "1b", 0.5, 0.5, 0], ["Rh", "2g", 0, 0.5, 0.6314], ["Ge", "1c", 0.5, 0.5, 0.5], ["P", "1d", 0, 0, 0.5], ["P", "2g", 0, 0.5, 0.8672]], "relaxed_in": "r²SCAN", "starting_structure": "a calculated one from the Alexandria database"}, "values": {"mean_charges_e": {"Ca": 1.41, "Rh": -0.47, "Ge": 0.31, "P": -0.41}, "charges_of_unlike_sites_e": {"Rh1": -0.25, "Rh2": -0.26, "Rh3": -0.69}, "mean_basin_volumes_Å3": {"Ca": 12.5, "Rh": 18.2, "Ge": 14.9, "P": 16.8}}, "ground_state": {"method": "r²SCAN", "program": "our DFT code", "energy_above_hull_meV_per_atom": 83, "magnetic_order": "none"}, "run_times": {"this_property": ["Our DFT code, r²SCAN single point with Bader charges (10 atoms, 576 k-points): 41 s on 4 vCPUs (AMD EPYC)."]}}